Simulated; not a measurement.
{"formula": "CaWN3", "space_group": "C2/m", "property": "band gap under pressure", "method": {"name": "r²SCAN, from cells of slightly less and more volume with the shape and atoms relaxed, at 0 K", "program": "dft", "known_error": "In our tests of r²SCAN on nine mostly stiff crystals without moments, the gap's dE/d ln V was on average 1.0 eV from the measured one and its dE/dP 7 meV per GPa, though a soft crystal's error per GPa can be many times that."}, "notes": ["The slopes leave out spin–orbit coupling, which can change them."], "structure": {"cell": {"a": 14.426, "b": 3.618, "c": 5.778, "beta": 106.27}, "sites": [["Ca", "4i", 0.0897, 0, 0.291], ["W", "4i", 0.343, 0, 0.1253], ["N", "4i", 0.1918, 0, 0.0214], ["N", "4i", 0.3703, 0, 0.4443], ["N", "4i", 0.4656, 0, 0.0564]], "relaxed_in": "r²SCAN", "starting_structure": "a calculated one from the Materials Project"}, "values": {"gap_slope_with_pressure_meV_per_GPa": -12.7, "gap_slope_with_log_volume_eV": 1.57, "least_direct_gap_slope_with_log_volume_eV": 2.64, "hydrostatic_bulk_modulus_GPa": 124}, "ground_state": {"method": "r²SCAN", "program": "dft", "energy_above_hull_meV_per_atom": 103, "band_gap_eV": 0.85, "band_gap_with_spin_orbit_eV": 0.84, "magnetic_order": "none"}, "notes_on_the_results": {"notes": ["With 2% less and more volume (steps of 0.02 in ln V), and the shape and atoms relaxed, the pressure changes by +2.57 and −2.38 GPa, which is a bulk modulus of 124 GPa. Each 1% of volume changes a by 0.34%, b by 0.24% and c by 0.45%, and the angles too.", "The r²SCAN gap changes by −28 meV when squeezed and by +35 meV when stretched, so dE/d ln V is 1.57 eV and dE/dP is −12.7 meV per GPa.", "The least direct gap changes by −50 meV when squeezed and by +56 meV when stretched, so its dE/d ln V is 2.64 eV and its dE/dP is −21.3 meV per GPa.", "The remaining notes are on the crystal's structure and ground state.", "Another structure of this formula, one built by analogy with a form of SrWN₃, in space group P1, lies 15 meV per atom below the crystal.", "At its size, the gap in r²SCAN is typically 20 to 40% too narrow, by our tests, and can be under half the real one."]}, "run_times": {"this_property": ["r²SCAN relaxation in a fixed cell, 9 runs (10 atoms, 280 k-points): from 7 s (1 step) to 18 s (7 steps) on 16 vCPUs (AMD EPYC), summing to 2.0 min.", "r²SCAN single point with band energies, 3 runs (10 atoms, 200 k-points, bands at 76 k-points): 14 to 16 s each on 4 vCPUs (AMD EPYC), summing to 45 s.", "Together these used 35 vCPU-minutes."]}}